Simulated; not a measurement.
{"formula": "Ga3AlP4", "space_group": "P-43m", "property": "dielectric response", "method": {"name": "r²SCAN perturbation theory, at 0 K", "program": "dft", "known_error": "In our tests against measurements, in r²SCAN, electronic permittivities of main-group and closed-shell compounds were typically 4% too high (65 crystals), and static ones under 20 were 4% off (85, mostly measured at room temperature)."}, "notes": ["The indices and the reflectance, at normal incidence, hold well below the gap and above the vibrations, and the polarisability is by Clausius and Mossotti's relation.", "Tensors have x along a and y in the plane of a and b, and a Born tensor is that of the atom at its site's listed position, with a row for each direction of the field.", "The listed frequencies are harmonic, at Γ and transverse, with each degenerate set given once. Stability away from Γ wasn't calculated.", "The static permittivity is for a cell that keeps its shape, so it leaves out any part from a piezoelectric strain.", "The remaining notes are on the crystal's structure and ground state.", "The gap in r²SCAN is typically 20 to 30% too narrow, by our tests."], "caution": "Some of these results are doubtful; see the notes after them.", "values": {"static_permittivity": 10.9, "electronic_permittivity": 8.84, "ionic_permittivity": 2.08, "refractive_index": 2.97, "principal_refractive_indices": [2.973, 2.973, 2.973], "birefringence": 0.0, "reflectance_below_the_gap": 0.247, "electronic_polarisability_Å3_per_formula_unit": 28.1, "static_permittivity_tensor": [[10.9, 0, 0], [0, 10.9, 0], [0, 0, 10.9]], "electronic_permittivity_tensor": [[8.84, 0, 0], [0, 8.84, 0], [0, 0, 8.84]], "born_charges_e": [{"site": "Ga", "mean": 2.19, "tensor": [[2.27, 0, 0], [0, 2.15, 0], [0, 0, 2.15]]}, {"site": "Al", "mean": 2.16}, {"site": "P", "mean": -2.18, "tensor": [[-2.18, 0.01, 0.01], [0.01, -2.18, 0.01], [0.01, 0.01, -2.18]]}], "infrared_active_frequencies_cm-1": [129, 281, 353, 434], "permittivity_that_each_adds": [0.02, 0.11, 1.21, 0.74], "other_optical_frequencies_cm-1": [107, 352, 362, 374], "highest_polar_longitudinal_frequency_cm-1": 457}, "structure": {"cell": {"a": 5.46}, "sites": [["Ga", "3c", 0, 0.5, 0.5], ["Al", "1a", 0, 0, 0], ["P", "4e", 0.25, 0.25, 0.25]], "relaxed_in": "r²SCAN", "starting_structure": "an ordered model of a disordered alloy, made by putting other elements into a structure from the Materials Project or the Crystallography Open Database and relaxing it with the learned potential PET-OMat"}, "ground_state": {"method": "r²SCAN", "program": "dft", "energy_above_hull_meV_per_atom": 3, "magnetic_order": "none"}, "notes_on_the_results": {"notes": ["The k-mesh may be coarse for the vibrations. It wasn't refined further, since a small error in their forces would change the static permittivity by under 4%.", "Of the 2.08 that the ions add to the mean permittivity, 1.21 comes from the vibration at 353 cm⁻¹ (kinetic energy 75% P and 25% Ga) and 0.74 from that at 434 cm⁻¹ (55% Al and 45% P). The lowest vibration that adds 0.1 or more is at 281 cm⁻¹ (66% Ga, 18% P and 16% Al), and adds 0.11. The polar vibrations' mean frequency, weighted by what each adds and taken over inverse squares, is 370 cm⁻¹. That leaves out those under 281 cm⁻¹, which together add only 0.02.", "The lowest optical vibration's kinetic energy is 81% Ga and 19% P, and the highest one's 55% Al and 45% P."]}, "run_times": {"this_property": ["r²SCAN DFPT Γ-point phonons, permittivity and Born charges with their ground state (8 atoms, 5×5×5 k-mesh, 5×5×5 k-mesh for the density and further k-points of its own for the field's response): 19 s on 16 vCPUs (AMD EPYC)."]}}